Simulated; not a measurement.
{"material": "monolayer Bi₂Se₃ on W(111)", "family": "contacts to monolayer semiconductors", "design": {"channel": "Bi2Se3", "contact": "W", "face": "(111)"}, "system": "monolayer Bi₂Se₃ on W(111)", "channel": "Bi₂Se₃", "contact": "W", "contact_structure": "bcc", "contact_face": "(111)", "method": "One unstrained sheet on a slab of the contact, relaxed in r²SCAN+rVV10 by our DFT code, with 0.1 eV of Gaussian smearing, from a structure that the learned potential PET-MAD had chosen and relaxed. The Fermi level and the electrostatic potential are from r²SCAN+rVV10 single points in our DFT code. The work of separation is from r²SCAN+rVV10 single points on the whole and its two parts, in our DFT code. The free sheet's HSE06 band edges, from our DFT code, with spin–orbit shifts from HSE06 runs with and without the coupling in our DFT code, are placed by the electrostatic potential at the sheet's innermost atoms. The values are the cells' weighted mean. The check against measurements used spin–orbit shifts from r²SCAN+rVV10 in VASP, and wasn't repeated with the shifts that are used here.", "check_against_measurements": {"summary": "Against published spectra of 18 monolayers on clean conductors (such as those of Bruix et al.), hole barriers were 0.20 eV off (root mean square, and 0.64 at worst), and the change from one channel to another 0.13 eV off, while three monolayer transistors' electron barriers (Xing et al. and Liu et al.) were 0.16 to 0.63 eV under the calculated ones. The change from one contact to another is much less sure: in those spectra it was 0.23 eV off, no better than predicting no change (0.20), and in devices, mostly of thicker flakes that were calculated as one sheet, it was 0.34 eV off against 0.42, a gain that rests on one laboratory's series, with only 5 of 14 large calculated changes measured at half their size or more. One more measured contact gave no result, as its relaxation didn't settle. A later comparison, with one spectrum each of MoSSe, WSSe, PtTe₂, phosphorene, arsenene and PbI₂ (such as that of Sakano et al.), was worse: their hole barriers were 0.38 eV off (0.73 for phosphorene), and a change of channel 0.41 eV, against 0.73 for predicting none. Beyond those, only the dichalcogenides of Mo and W, PtSe₂, InSe and GaSe were compared. The other properties, the metallic compounds and most of the other contacts weren't.", "properties": {"electron barrier": {"bar": "missed, with an error of 0.23 eV in a change of contact in spectra, against 0.20 for predicting no change, though it met the bar in devices and, over all the spectra, for a change of channel", "least_change_taken_as_resolved": "0.45 eV"}, "hole barrier": {"bar": "missed, with an error of 0.23 eV in a change of contact in spectra, against 0.20 for predicting no change, though it met the bar in devices and, over all the spectra, for a change of channel", "least_change_taken_as_resolved": "0.45 eV"}}, "failed": {"a barrier's change between two contacts, against spectra": "an error in a change of 0.23 eV, against a bar of 0.40 and 0.20 for predicting no change, though it beat that against devices"}}, "limits": "This is an ideal, clean and static contact to an undoped sheet, unlike a metal that is evaporated straight onto one. The free sheet's edges are moved rigidly, which leaves out the contact's screening of the gap and the mixing of their states. Barriers read from transistors can be far lower. Only pure Fe, Co and Ni have spin, and no charge density wave is looked for, though a contact's free top layer can relax into one. The sheet can shift one thin slab's work function by up to about 0.3 eV.", "caution": "Some of these results are doubtful; see the notes after them.", "definitions": "The electron barrier is the sheet's conduction edge less the Fermi level, and the hole barrier the Fermi level less its valence edge. The spacing is between the two facing planes of atoms. The work of separation parts the two without letting either relax.", "free_sheet": {"structure": "quintuple layer", "lattice_A": [4.129, 4.129], "ionisation_energy_eV": 6.283, "electron_affinity_eV": 5.511}, "values": {"electron_barrier_eV": -0.596, "hole_barrier_eV": 1.368, "work_function_of_slab_underside_eV": 4.265, "vacuum_level_change_on_adding_sheet_eV": 0.767, "rigid_work_of_separation_J_per_m2": 4.622, "spacing_between_outer_planes_A": 1.688}, "cells": [{"contact_thickness": "9 planes", "contact_strains": [-0.0386, -0.0386], "area_A2": 191.98, "weight": 0.5, "values": {"electron_barrier_eV": -0.582, "hole_barrier_eV": 1.354, "work_function_of_slab_underside_eV": 4.214, "vacuum_level_change_on_adding_sheet_eV": 0.844, "rigid_work_of_separation_J_per_m2": 4.802, "spacing_between_outer_planes_A": 1.675}, "largest_force_eV_per_A": 0.049, "structure_from_learned_potential": {"cell_A": [[-4.129, 14.305, 0.0], [-10.324, -10.729, 0.0], [0.0, 0.0, 30.941]], "symbols": ["Bi", "Bi", "Se", "Se", "Se", "Bi", "Bi", "Se", "Se", "Se", "Bi", "Bi", "Se", "Se", "Se", "Bi", "Bi", "Se", "Se", "Se", "Bi", "Bi", "Se", "Se", "Se", "Bi", "Bi", "Se", "Se", "Se", "Bi", "Bi", "Se", "Se", "Se", "Bi", "Bi", "Se", "Se", "Se", "Bi", "Bi", "Se", "Se", "Se", "Bi", "Bi", "Se", "Se", "Se", "Bi", "Bi", "Se", "Se", "Se", "Bi", "Bi", "Se", "Se", "Se", "Bi", "Bi", "Se", "Se", "Se", "W", "W", "W", "W", "W", "W", "W", "W", "W", "W", "W", "W", "W", "W", "W", "W", "W", "W", "W", "W", "W", "W", "W", "W", "W", "W", "W", "W", "W", "W", "W", "W", "W", "W", "W", "W", "W", "W", "W", "W", "W", "W", "W", "W", "W", "W", "W", "W", "W", "W", "W", "W", "W", "W", "W", "W", "W", "W", "W", "W", "W", "W", "W", "W", "W", "W", "W", "W", "W", "W", "W", "W", "W", "W", "W", "W", "W", "W", "W", "W", "W", "W", "W", "W", "W", "W", "W", "W", "W", "W", "W", "W", "W", "W", "W", "W", "W", "W", "W", "W", "W", "W", "W", "W", "W", "W", "W", "W"], "positions_A": [[-17.936, -4.236, 22.308], [-15.961, -3.104, 18.58], [-17.775, -1.813, 20.354], [-17.972, -3.053, 15.78], [-15.729, -2.83, 23.902], [-20.058, -0.617, 22.373], [-17.984, 0.534, 18.418], [-20.055, 1.753, 20.187], [-20.265, 0.646, 15.827], [-17.961, 0.583, 23.719], [-22.044, 3.037, 22.272], [-19.992, 4.02, 18.506], [-22.024, 5.312, 20.419], [-23.194, 3.458, 15.834], [-19.796, 4.246, 23.812], [-15.853, -0.625, 22.248], [-13.675, 0.458, 18.342], [-15.852, 1.755, 19.895], [-15.84, -0.574, 16.854], [-13.826, 0.841, 23.86], [-17.96, 3.068, 22.168], [-15.841, 4.325, 18.316], [-18.102, 5.345, 19.955], [-17.854, 2.849, 16.844], [-15.925, 4.226, 23.766], [-20.051, 6.566, 22.222], [-18.524, 8.192, 16.597], [-19.961, 9.062, 20.485], [-19.624, 5.478, 15.827], [-17.963, 7.851, 23.941], [-13.709, 3.009, 22.185], [-11.544, 5.761, 16.702], [-13.854, 5.477, 20.201], [-14.086, 2.863, 16.688], [-11.775, 4.281, 23.715], [-15.92, 6.614, 22.414], [-13.877, 7.72, 18.648], [-15.884, 8.956, 20.193], [-15.427, 6.372, 15.869], [-13.946, 7.735, 23.885], [-17.876, 10.162, 22.478], [-16.005, 10.862, 18.147], [-17.859, 12.452, 20.052], [-18.722, 10.729, 15.471], [-15.768, 11.351, 23.933], [-9.634, 2.877, 22.077], [-6.94, 4.435, 18.063], [-9.674, 5.424, 20.618], [-8.386, 3.574, 15.773], [-7.602, 4.082, 23.81], [-11.786, 6.631, 22.313], [-9.061, 6.675, 18.234], [-11.889, 9.253, 19.691], [-11.355, 8.349, 15.78], [-9.786, 7.789, 23.901], [-13.857, 10.237, 22.302], [-12.94, 11.512, 18.36], [-13.782, 12.704, 20.634], [-14.204, 10.035, 15.791], [-11.707, 11.259, 23.878], [-15.938, 13.864, 22.303], [-15.381, 16.929, 16.299], [-15.907, 16.072, 20.388], [-16.427, 13.128, 15.895], [-13.832, 14.901, 23.822], [0.002, -0.052, 14.301], [-1.971, 7.228, 14.326], [-3.112, 2.99, 14.32], [-4.132, -1.243, 14.371], [-5.195, -5.29, 14.302], [-5.192, 10.186, 14.309], [-6.259, 5.987, 14.284], [-7.259, 1.743, 14.314], [-8.241, -2.369, 14.334], [-9.366, -6.493, 14.351], [-10.334, 4.734, 14.29], [-11.254, 0.547, 14.328], [-12.033, 2.954, 13.418], [-9.941, -4.158, 13.306], [-0.677, 2.366, 13.38], [-1.739, -1.779, 13.397], [-6.885, 8.385, 13.394], [-2.77, 9.561, 13.409], [-3.762, 5.356, 13.491], [-4.812, 1.156, 13.411], [-5.873, -2.954, 13.328], [-6.902, -7.159, 13.463], [-7.9, 4.157, 13.36], [-8.935, -0.028, 13.33], [-9.635, 2.384, 12.478], [-7.571, -4.768, 12.478], [-8.603, -8.941, 12.478], [-3.441, 11.921, 12.478], [-4.474, 7.748, 12.478], [-10.668, -1.788, 12.478], [-1.376, 4.768, 12.478], [-2.409, 0.596, 12.478], [-3.441, -3.576, 12.478], [-8.603, 6.556, 12.478], [-5.506, 3.576, 12.478], [-6.538, -0.596, 12.478], [-7.227, 1.788, 11.552], [-9.291, 8.941, 11.552], [-10.324, 4.768, 11.552], [-11.356, 0.596, 11.552], [-2.065, 7.152, 11.552], [-8.259, -2.384, 11.552], [-9.291, -6.556, 11.552], [0.0, 0.0, 11.552], [-5.162, 10.133, 11.552], [-6.194, 5.96, 11.552], [-3.097, 2.98, 11.552], [-4.13, -1.192, 11.552], [-4.818, 1.192, 10.576], [-6.882, 8.344, 10.576], [-7.915, 4.172, 10.576], [-8.947, 0.0, 10.576], [-9.98, -4.172, 10.576], [-5.85, -2.98, 10.576], [-11.012, 7.152, 10.576], [-12.044, 2.98, 10.576], [-2.753, 9.537, 10.576], [-3.785, 5.364, 10.576], [-0.688, 2.384, 10.576], [-1.721, -1.788, 10.576], [-2.409, 0.596, 9.628], [-4.474, 7.748, 9.628], [-5.506, 3.576, 9.628], [-6.538, -0.596, 9.628], [-7.571, -4.768, 9.628], [-3.441, -3.576, 9.628], [-8.603, 6.556, 9.628], [-9.635, 2.384, 9.628], [-10.668, -1.788, 9.628], [-1.376, 4.768, 9.628], [-8.603, -8.941, 9.628], [-3.441, 11.921, 9.628], [-4.13, 14.305, 8.66], [-2.065, 7.152, 8.66], [-3.097, 2.98, 8.66], [-4.13, -1.192, 8.66], [-5.162, -5.364, 8.66], [-5.162, 10.133, 8.66], [-6.194, 5.96, 8.66], [-7.227, 1.788, 8.66], [-8.259, -2.384, 8.66], [-9.291, -6.556, 8.66], [-10.324, 4.768, 8.66], [-11.356, 0.596, 8.66], [-12.044, 2.98, 7.791], [-9.98, -4.172, 7.791], [-0.688, 2.384, 7.791], [-5.85, 12.517, 7.791], [-6.882, 8.344, 7.791], [-2.753, 9.537, 7.791], [-3.785, 5.364, 7.791], [-4.818, 1.192, 7.791], [-5.85, -2.98, 7.791], [-11.012, 7.152, 7.791], [-7.915, 4.172, 7.791], [-8.947, 0.0, 7.791], [-9.635, 2.384, 7.0], [-7.571, -4.768, 7.0], [-8.603, -8.941, 7.0], [-3.441, 11.921, 7.0], [-4.474, 7.748, 7.0], [-10.668, -1.788, 7.0], [-1.376, 4.768, 7.0], [-2.409, 0.596, 7.0], [-3.441, -3.576, 7.0], [-8.603, 6.556, 7.0], [-5.506, 3.576, 7.0], [-6.538, -0.596, 7.0]]}, "structure_after_dft": {"cell_A": [[-4.129, 14.305, 0.0], [-10.324, -10.729, 0.0], [0.0, 0.0, 30.941]], "symbols": ["Bi", "Bi", "Se", "Se", "Se", "Bi", "Bi", "Se", "Se", "Se", "Bi", "Bi", "Se", "Se", "Se", "Bi", "Bi", "Se", "Se", "Se", "Bi", "Bi", "Se", "Se", "Se", "Bi", "Bi", "Se", "Se", "Se", "Bi", "Bi", "Se", "Se", "Se", "Bi", "Bi", "Se", "Se", "Se", "Bi", "Bi", "Se", "Se", "Se", "Bi", "Bi", "Se", "Se", "Se", "Bi", "Bi", "Se", "Se", "Se", "Bi", "Bi", "Se", "Se", "Se", "Bi", "Bi", "Se", "Se", "Se", "W", "W", "W", "W", "W", "W", "W", "W", "W", "W", "W", "W", "W", "W", "W", "W", "W", "W", "W", "W", "W", "W", "W", "W", "W", "W", "W", "W", "W", "W", "W", "W", "W", "W", "W", "W", "W", "W", "W", "W", "W", "W", "W", "W", "W", "W", "W", "W", "W", "W", "W", "W", "W", "W", "W", "W", "W", "W", "W", "W", "W", "W", "W", "W", "W", "W", "W", "W", "W", "W", "W", "W", "W", "W", "W", "W", "W", "W", "W", "W", "W", "W", "W", "W", "W", "W", "W", "W", "W", "W", "W", "W", "W", "W", "W", "W", "W", "W", "W", "W", "W", "W", "W", "W", "W", "W", "W", "W"], "positions_A": [[-17.731, -4.941, 22.445], [-15.246, -4.451, 18.55], [-17.399, -2.572, 20.364], [-18.024, -2.98, 15.851], [-15.565, -3.497, 23.966], [-19.828, -1.374, 22.34], [-17.725, -0.68, 18.206], [-19.881, 0.955, 20.11], [-20.535, 0.675, 15.816], [-17.787, -0.106, 23.703], [-21.848, 2.217, 22.14], [-19.906, 3.224, 18.529], [-21.818, 4.658, 20.468], [-23.286, 3.518, 15.807], [-19.684, 3.35, 23.804], [-15.565, -1.383, 22.241], [-13.464, -0.307, 18.343], [-15.782, 0.97, 19.826], [-15.462, -1.506, 16.9], [-13.464, -0.026, 23.868], [-17.779, 2.228, 22.143], [-15.802, 3.232, 18.224], [-17.869, 4.55, 19.779], [-17.936, 2.049, 16.906], [-15.758, 3.307, 23.767], [-19.824, 5.73, 22.348], [-17.56, 7.535, 17.3], [-19.827, 8.24, 20.712], [-19.502, 5.057, 15.843], [-17.718, 7.089, 23.983], [-13.449, 2.179, 22.192], [-11.228, 5.455, 16.932], [-13.761, 4.583, 20.286], [-15.043, 1.625, 15.797], [-11.627, 3.46, 23.81], [-15.693, 5.747, 22.43], [-13.562, 6.743, 18.596], [-15.708, 8.151, 20.577], [-15.107, 5.686, 15.871], [-13.774, 6.952, 23.928], [-17.637, 9.402, 22.531], [-15.607, 9.704, 18.308], [-17.599, 11.996, 20.274], [-18.382, 9.734, 15.712], [-15.548, 10.633, 23.952], [-9.395, 2.09, 22.243], [-6.924, 4.011, 18.203], [-9.48, 4.702, 20.699], [-8.295, 3.653, 15.758], [-7.273, 3.39, 23.917], [-11.614, 5.794, 22.335], [-8.864, 6.312, 18.57], [-11.612, 8.135, 20.045], [-11.337, 8.05, 15.844], [-9.659, 7.077, 23.926], [-13.674, 9.416, 22.354], [-12.46, 10.244, 18.513], [-13.595, 11.799, 20.415], [-14.182, 10.07, 15.738], [-11.444, 10.559, 23.837], [-15.646, 13.106, 22.257], [-16.317, 16.845, 16.209], [-15.548, 15.384, 20.456], [-16.331, 12.95, 15.831], [-13.465, 14.134, 23.851], [0.026, 0.014, 14.256], [-2.011, 7.195, 14.265], [-3.104, 2.94, 14.358], [-4.214, -1.189, 14.377], [-5.217, -5.349, 14.259], [-5.136, 10.18, 14.348], [-6.215, 5.998, 14.267], [-7.243, 1.754, 14.279], [-8.267, -2.358, 14.305], [-9.319, -6.491, 14.272], [-10.306, 4.702, 14.295], [-11.254, 0.561, 14.322], [-12.033, 2.965, 13.387], [-9.961, -4.149, 13.294], [-0.698, 2.417, 13.365], [-1.755, -1.778, 13.424], [-6.886, 8.354, 13.411], [-2.768, 9.561, 13.403], [-3.77, 5.331, 13.366], [-4.811, 1.177, 13.362], [-5.868, -2.965, 13.337], [-6.898, -7.173, 13.405], [-7.888, 4.174, 13.341], [-8.93, -0.012, 13.321], [-9.635, 2.384, 12.453], [-7.571, -4.768, 12.453], [-8.603, -8.941, 12.453], [-3.441, 11.921, 12.453], [-4.474, 7.748, 12.453], [-10.668, -1.788, 12.453], [-1.376, 4.768, 12.453], [-2.409, 0.596, 12.453], [-3.441, -3.576, 12.453], [-8.603, 6.556, 12.453], [-5.506, 3.576, 12.453], [-6.538, -0.596, 12.453], [-7.227, 1.788, 11.531], [-9.291, 8.941, 11.531], [-10.324, 4.768, 11.531], [-11.356, 0.596, 11.531], [-2.065, 7.152, 11.531], [-8.259, -2.384, 11.531], [-9.291, -6.556, 11.531], [0.0, 0.0, 11.531], [-5.162, 10.133, 11.531], [-6.194, 5.96, 11.531], [-3.097, 2.98, 11.531], [-4.13, -1.192, 11.531], [-4.818, 1.192, 10.518], [-6.882, 8.344, 10.518], [-7.915, 4.172, 10.518], [-8.947, 0.0, 10.518], [-9.98, -4.172, 10.518], [-5.85, -2.98, 10.518], [-11.012, 7.152, 10.518], [-12.044, 2.98, 10.518], [-2.753, 9.537, 10.518], [-3.785, 5.364, 10.518], [-0.688, 2.384, 10.518], [-1.721, -1.788, 10.518], [-2.409, 0.596, 9.608], [-4.474, 7.748, 9.608], [-5.506, 3.576, 9.608], [-6.538, -0.596, 9.608], [-7.571, -4.768, 9.608], [-3.441, -3.576, 9.608], [-8.603, 6.556, 9.608], [-9.635, 2.384, 9.608], [-10.668, -1.788, 9.608], [-1.376, 4.768, 9.608], [-8.603, -8.941, 9.608], [-3.441, 11.921, 9.608], [-4.13, 14.305, 8.57], [-2.065, 7.152, 8.57], [-3.097, 2.98, 8.57], [-4.13, -1.192, 8.57], [-5.162, -5.364, 8.57], [-5.162, 10.133, 8.57], [-6.194, 5.96, 8.57], [-7.227, 1.788, 8.57], [-8.259, -2.384, 8.57], [-9.291, -6.556, 8.57], [-10.324, 4.768, 8.57], [-11.356, 0.596, 8.57], [-12.044, 2.98, 7.785], [-9.98, -4.172, 7.785], [-0.688, 2.384, 7.785], [-5.85, 12.517, 7.785], [-6.882, 8.344, 7.785], [-2.753, 9.537, 7.785], [-3.785, 5.364, 7.785], [-4.818, 1.192, 7.785], [-5.85, -2.98, 7.785], [-11.012, 7.152, 7.785], [-7.915, 4.172, 7.785], [-8.947, 0.0, 7.785], [-9.635, 2.384, 7.004], [-7.571, -4.768, 7.004], [-8.603, -8.941, 7.004], [-3.441, 11.921, 7.004], [-4.474, 7.748, 7.004], [-10.668, -1.788, 7.004], [-1.376, 4.768, 7.004], [-2.409, 0.596, 7.004], [-3.441, -3.576, 7.004], [-8.603, 6.556, 7.004], [-5.506, 3.576, 7.004], [-6.538, -0.596, 7.004]]}}, {"contact_thickness": "10 planes", "contact_strains": [-0.0386, -0.0386], "area_A2": 191.98, "weight": 0.5, "values": {"electron_barrier_eV": -0.61, "hole_barrier_eV": 1.382, "work_function_of_slab_underside_eV": 4.317, "vacuum_level_change_on_adding_sheet_eV": 0.689, "rigid_work_of_separation_J_per_m2": 4.443, "spacing_between_outer_planes_A": 1.702}, "largest_force_eV_per_A": 0.071, "structure_from_learned_potential": {"cell_A": [[-4.129, 14.305, 0.0], [-10.324, -10.729, 0.0], [0.0, 0.0, 32.054]], "symbols": ["Bi", "Bi", "Se", "Se", "Se", "Bi", "Bi", "Se", "Se", "Se", "Bi", "Bi", "Se", "Se", "Se", "Bi", "Bi", "Se", "Se", "Se", "Bi", "Bi", "Se", "Se", "Se", "Bi", "Bi", "Se", "Se", "Se", "Bi", "Bi", "Se", "Se", "Se", "Bi", "Bi", "Se", "Se", "Se", "Bi", "Bi", "Se", "Se", "Se", "Bi", "Bi", "Se", "Se", "Se", "Bi", "Bi", "Se", "Se", "Se", "Bi", "Bi", "Se", "Se", "Se", "Bi", "Bi", "Se", "Se", "Se", "W", "W", "W", "W", "W", "W", "W", "W", "W", "W", "W", "W", "W", "W", "W", "W", "W", "W", "W", "W", "W", "W", "W", "W", "W", "W", "W", "W", "W", "W", "W", "W", "W", "W", "W", "W", "W", "W", "W", "W", "W", "W", "W", "W", "W", "W", "W", "W", "W", "W", "W", "W", "W", "W", "W", "W", "W", "W", "W", "W", "W", "W", "W", "W", "W", "W", "W", "W", "W", "W", "W", "W", "W", "W", "W", "W", "W", "W", "W", "W", "W", "W", "W", "W", "W", "W", "W", "W", "W", "W", "W", "W", "W", "W", "W", "W", "W", "W", "W", "W", "W", "W", "W", "W", "W", "W", "W", "W", "W", "W", "W", "W", "W", "W", "W", "W", "W", "W", "W", "W"], "positions_A": [[-18.485, -5.596, 23.46], [-16.337, -3.182, 17.683], [-18.623, -3.223, 21.497], [-18.044, -6.452, 16.761], [-16.29, -4.302, 24.913], [-20.552, -2.06, 23.394], [-18.417, -1.097, 19.74], [-20.757, 0.319, 21.036], [-20.539, -1.872, 17.756], [-18.491, -0.834, 24.855], [-22.784, 1.612, 23.439], [-20.751, 2.678, 19.468], [-22.893, 4.109, 21.302], [-22.797, 1.638, 17.761], [-20.728, 2.683, 24.857], [-16.558, -1.938, 23.209], [-14.268, -0.883, 17.876], [-16.55, 0.387, 21.308], [-17.634, -1.0, 16.542], [-14.42, -0.628, 24.773], [-18.597, 1.593, 23.116], [-16.909, 3.244, 19.194], [-18.72, 3.885, 21.303], [-18.761, 1.525, 17.926], [-16.655, 2.891, 24.72], [-20.691, 5.255, 23.434], [-18.26, 5.876, 18.132], [-20.725, 7.603, 21.514], [-20.022, 4.253, 16.735], [-18.617, 6.307, 24.885], [-14.476, 1.684, 23.256], [-10.224, 3.584, 19.213], [-14.416, 4.162, 21.146], [-15.566, 1.937, 16.783], [-12.558, 2.871, 24.945], [-16.608, 5.225, 23.231], [-14.12, 6.463, 19.761], [-16.515, 7.593, 20.709], [-15.071, 5.792, 16.752], [-14.677, 6.494, 24.81], [-18.535, 8.865, 23.347], [-16.631, 10.175, 19.662], [-18.548, 11.074, 21.322], [-18.148, 8.974, 16.775], [-16.519, 9.996, 24.854], [-10.434, 1.638, 23.504], [-7.32, 2.589, 19.497], [-10.313, 4.033, 21.867], [-9.199, 0.981, 16.727], [-8.164, 2.828, 25.054], [-12.473, 5.282, 23.35], [-11.574, 6.515, 17.176], [-12.312, 7.621, 21.414], [-12.189, 2.98, 16.755], [-10.428, 6.45, 24.968], [-14.472, 8.833, 23.224], [-12.55, 10.01, 19.118], [-14.517, 11.214, 21.038], [-14.502, 9.469, 16.834], [-12.531, 9.95, 24.843], [-16.542, 12.404, 23.245], [-14.7, 14.827, 19.494], [-16.499, 14.849, 21.563], [-16.008, 12.767, 16.748], [-14.478, 13.401, 24.962], [0.051, 0.034, 15.276], [-2.032, 7.069, 15.282], [-3.046, 3.001, 15.317], [-4.226, -1.19, 15.345], [-5.279, -5.323, 15.278], [-5.16, 10.214, 15.246], [-6.151, 5.906, 15.288], [-7.276, 1.875, 15.242], [-8.205, -2.398, 15.259], [-9.354, -6.625, 15.278], [-10.289, 4.719, 15.273], [-11.338, 0.665, 15.267], [-12.041, 2.997, 14.274], [-9.956, -4.165, 14.355], [-0.706, 2.382, 14.27], [-1.752, -1.745, 14.335], [-6.873, 8.293, 14.426], [-2.739, 9.525, 14.421], [-3.781, 5.347, 14.282], [-4.791, 1.222, 14.354], [-5.836, -2.962, 14.335], [-6.908, -7.2, 14.361], [-7.926, 4.196, 14.27], [-8.933, -0.033, 14.36], [-9.635, 2.384, 13.426], [-7.571, -4.768, 13.426], [-8.603, -8.941, 13.426], [-3.441, 11.921, 13.426], [-4.474, 7.748, 13.426], [-10.668, -1.788, 13.426], [-1.376, 4.768, 13.426], [-2.409, 0.596, 13.426], [-3.441, -3.576, 13.426], [-8.603, 6.556, 13.426], [-5.506, 3.576, 13.426], [-6.538, -0.596, 13.426], [-7.227, 1.788, 12.505], [-9.291, 8.941, 12.505], [-10.324, 4.768, 12.505], [-11.356, 0.596, 12.505], [-2.065, 7.152, 12.505], [-8.259, -2.384, 12.505], [-9.291, -6.556, 12.505], [0.0, 0.0, 12.505], [-5.162, 10.133, 12.505], [-6.194, 5.96, 12.505], [-3.097, 2.98, 12.505], [-4.13, -1.192, 12.505], [-4.818, 1.192, 11.526], [-6.882, 8.344, 11.526], [-7.915, 4.172, 11.526], [-8.947, 0.0, 11.526], [-9.98, -4.172, 11.526], [-5.85, -2.98, 11.526], [-11.012, 7.152, 11.526], [-12.044, 2.98, 11.526], [-2.753, 9.537, 11.526], [-3.785, 5.364, 11.526], [-0.688, 2.384, 11.526], [-1.721, -1.788, 11.526], [-2.409, 0.596, 10.586], [-4.474, 7.748, 10.586], [-5.506, 3.576, 10.586], [-6.538, -0.596, 10.586], [-7.571, -4.768, 10.586], [-3.441, -3.576, 10.586], [-8.603, 6.556, 10.586], [-9.635, 2.384, 10.586], [-10.668, -1.788, 10.586], [-1.376, 4.768, 10.586], [-8.603, -8.941, 10.586], [-3.441, 11.921, 10.586], [-4.13, 14.305, 9.622], [-2.065, 7.152, 9.622], [-3.097, 2.98, 9.622], [-4.13, -1.192, 9.622], [-5.162, -5.364, 9.622], [-5.162, 10.133, 9.622], [-6.194, 5.96, 9.622], [-7.227, 1.788, 9.622], [-8.259, -2.384, 9.622], [-9.291, -6.556, 9.622], [-10.324, 4.768, 9.622], [-11.356, 0.596, 9.622], [-12.044, 2.98, 8.658], [-9.98, -4.172, 8.658], [-0.688, 2.384, 8.658], [-5.85, 12.517, 8.658], [-6.882, 8.344, 8.658], [-2.753, 9.537, 8.658], [-3.785, 5.364, 8.658], [-4.818, 1.192, 8.658], [-5.85, -2.98, 8.658], [-11.012, 7.152, 8.658], [-7.915, 4.172, 8.658], [-8.947, 0.0, 8.658], [-9.635, 2.384, 7.791], [-7.571, -4.768, 7.791], [-8.603, -8.941, 7.791], [-3.441, 11.921, 7.791], [-4.474, 7.748, 7.791], [-10.668, -1.788, 7.791], [-1.376, 4.768, 7.791], [-2.409, 0.596, 7.791], [-3.441, -3.576, 7.791], [-8.603, 6.556, 7.791], [-5.506, 3.576, 7.791], [-6.538, -0.596, 7.791], [-7.227, 1.788, 7.0], [-9.291, 8.941, 7.0], [-10.324, 4.768, 7.0], [-11.356, 0.596, 7.0], [-12.388, -3.576, 7.0], [-8.259, -2.384, 7.0], [-9.291, -6.556, 7.0], [-4.13, 14.305, 7.0], [-5.162, 10.133, 7.0], [-6.194, 5.96, 7.0], [-3.097, 2.98, 7.0], [-4.13, -1.192, 7.0]]}, "structure_after_dft": {"cell_A": [[-4.129, 14.305, 0.0], [-10.324, -10.729, 0.0], [0.0, 0.0, 32.054]], "symbols": ["Bi", "Bi", "Se", "Se", "Se", "Bi", "Bi", "Se", "Se", "Se", "Bi", "Bi", "Se", "Se", "Se", "Bi", "Bi", "Se", "Se", "Se", "Bi", "Bi", "Se", "Se", "Se", "Bi", "Bi", "Se", "Se", "Se", "Bi", "Bi", "Se", "Se", "Se", "Bi", "Bi", "Se", "Se", "Se", "Bi", "Bi", "Se", "Se", "Se", "Bi", "Bi", "Se", "Se", "Se", "Bi", "Bi", "Se", "Se", "Se", "Bi", "Bi", "Se", "Se", "Se", "Bi", "Bi", "Se", "Se", "Se", "W", "W", "W", "W", "W", "W", "W", "W", "W", "W", "W", "W", "W", "W", "W", "W", "W", "W", "W", "W", "W", "W", "W", "W", "W", "W", "W", "W", "W", "W", "W", "W", "W", "W", "W", "W", "W", "W", "W", "W", "W", "W", "W", "W", "W", "W", "W", "W", "W", "W", "W", "W", "W", "W", "W", "W", "W", "W", "W", "W", "W", "W", "W", "W", "W", "W", "W", "W", "W", "W", "W", "W", "W", "W", "W", "W", "W", "W", "W", "W", "W", "W", "W", "W", "W", "W", "W", "W", "W", "W", "W", "W", "W", "W", "W", "W", "W", "W", "W", "W", "W", "W", "W", "W", "W", "W", "W", "W", "W", "W", "W", "W", "W", "W", "W", "W", "W", "W", "W", "W"], "positions_A": [[-18.543, -5.487, 23.253], [-16.419, -2.749, 17.45], [-18.665, -3.11, 21.353], [-18.288, -5.984, 16.855], [-16.344, -4.2, 24.7], [-20.619, -1.933, 23.276], [-18.291, -1.052, 19.511], [-20.885, 0.491, 21.051], [-20.479, -1.912, 17.79], [-18.569, -0.735, 24.752], [-22.866, 1.722, 23.272], [-20.887, 2.862, 19.565], [-23.022, 4.2, 21.324], [-22.784, 1.621, 17.807], [-20.811, 2.869, 24.68], [-16.642, -1.823, 23.089], [-14.254, -0.641, 17.898], [-16.581, 0.553, 21.258], [-17.939, -0.206, 16.044], [-14.495, -0.571, 24.682], [-18.674, 1.702, 23.006], [-16.901, 3.36, 19.201], [-18.79, 4.03, 21.26], [-18.85, 1.668, 18.108], [-16.765, 2.997, 24.662], [-20.8, 5.392, 23.219], [-18.327, 5.952, 18.093], [-20.889, 7.711, 21.229], [-20.058, 4.241, 16.796], [-18.688, 6.477, 24.644], [-14.585, 1.767, 23.246], [-10.477, 3.526, 19.182], [-14.445, 4.215, 21.001], [-15.618, 2.037, 16.882], [-12.644, 2.976, 24.91], [-16.652, 5.331, 23.154], [-14.156, 6.53, 19.681], [-16.562, 7.707, 20.736], [-15.08, 5.836, 16.79], [-14.746, 6.606, 24.721], [-18.62, 8.992, 23.04], [-16.659, 10.222, 19.549], [-18.645, 11.216, 21.084], [-18.259, 9.009, 16.835], [-16.626, 10.05, 24.616], [-10.528, 1.696, 23.45], [-7.492, 2.83, 19.046], [-10.405, 4.08, 21.826], [-9.184, 1.001, 16.802], [-8.248, 2.928, 24.89], [-12.527, 5.343, 23.312], [-11.648, 6.5, 17.216], [-12.323, 7.658, 21.325], [-12.215, 2.88, 16.782], [-10.476, 6.542, 24.831], [-14.517, 8.92, 23.089], [-12.488, 9.982, 19.094], [-14.568, 11.279, 20.968], [-14.491, 9.474, 16.883], [-12.564, 10.029, 24.714], [-16.625, 12.516, 23.078], [-14.738, 14.758, 19.493], [-16.636, 14.981, 21.468], [-16.034, 12.764, 16.826], [-14.619, 13.422, 24.854], [0.04, 0.04, 15.272], [-2.047, 7.078, 15.279], [-3.062, 2.992, 15.355], [-4.251, -1.221, 15.481], [-5.322, -5.386, 15.304], [-5.154, 10.169, 15.316], [-6.162, 5.952, 15.315], [-7.265, 1.803, 15.213], [-8.204, -2.392, 15.323], [-9.347, -6.611, 15.287], [-10.295, 4.726, 15.34], [-11.322, 0.655, 15.277], [-12.035, 2.994, 14.322], [-9.952, -4.16, 14.404], [-0.706, 2.384, 14.316], [-1.724, -1.724, 14.426], [-6.878, 8.305, 14.495], [-2.737, 9.529, 14.463], [-3.781, 5.344, 14.343], [-4.778, 1.22, 14.41], [-5.866, -2.952, 14.409], [-6.927, -7.224, 14.421], [-7.915, 4.184, 14.365], [-8.94, -0.03, 14.399], [-9.635, 2.384, 13.493], [-7.571, -4.768, 13.493], [-8.603, -8.941, 13.493], [-3.441, 11.921, 13.493], [-4.474, 7.748, 13.493], [-10.668, -1.788, 13.493], [-1.376, 4.768, 13.493], [-2.409, 0.596, 13.493], [-3.441, -3.576, 13.493], [-8.603, 6.556, 13.493], [-5.506, 3.576, 13.493], [-6.538, -0.596, 13.493], [-7.227, 1.788, 12.528], [-9.291, 8.941, 12.528], [-10.324, 4.768, 12.528], [-11.356, 0.596, 12.528], [-2.065, 7.152, 12.528], [-8.259, -2.384, 12.528], [-9.291, -6.556, 12.528], [0.0, 0.0, 12.528], [-5.162, 10.133, 12.528], [-6.194, 5.96, 12.528], [-3.097, 2.98, 12.528], [-4.13, -1.192, 12.528], [-4.818, 1.192, 11.574], [-6.882, 8.344, 11.574], [-7.915, 4.172, 11.574], [-8.947, 0.0, 11.574], [-9.98, -4.172, 11.574], [-5.85, -2.98, 11.574], [-11.012, 7.152, 11.574], [-12.044, 2.98, 11.574], [-2.753, 9.537, 11.574], [-3.785, 5.364, 11.574], [-0.688, 2.384, 11.574], [-1.721, -1.788, 11.574], [-2.409, 0.596, 10.596], [-4.474, 7.748, 10.596], [-5.506, 3.576, 10.596], [-6.538, -0.596, 10.596], [-7.571, -4.768, 10.596], [-3.441, -3.576, 10.596], [-8.603, 6.556, 10.596], [-9.635, 2.384, 10.596], [-10.668, -1.788, 10.596], [-1.376, 4.768, 10.596], [-8.603, -8.941, 10.596], [-3.441, 11.921, 10.596], [-4.13, 14.305, 9.684], [-2.065, 7.152, 9.684], [-3.097, 2.98, 9.684], [-4.13, -1.192, 9.684], [-5.162, -5.364, 9.684], [-5.162, 10.133, 9.684], [-6.194, 5.96, 9.684], [-7.227, 1.788, 9.684], [-8.259, -2.384, 9.684], [-9.291, -6.556, 9.684], [-10.324, 4.768, 9.684], [-11.356, 0.596, 9.684], [-12.044, 2.98, 8.63], [-9.98, -4.172, 8.63], [-0.688, 2.384, 8.63], [-5.85, 12.517, 8.63], [-6.882, 8.344, 8.63], [-2.753, 9.537, 8.63], [-3.785, 5.364, 8.63], [-4.818, 1.192, 8.63], [-5.85, -2.98, 8.63], [-11.012, 7.152, 8.63], [-7.915, 4.172, 8.63], [-8.947, 0.0, 8.63], [-9.635, 2.384, 7.861], [-7.571, -4.768, 7.861], [-8.603, -8.941, 7.861], [-3.441, 11.921, 7.861], [-4.474, 7.748, 7.861], [-10.668, -1.788, 7.861], [-1.376, 4.768, 7.861], [-2.409, 0.596, 7.861], [-3.441, -3.576, 7.861], [-8.603, 6.556, 7.861], [-5.506, 3.576, 7.861], [-6.538, -0.596, 7.861], [-7.227, 1.788, 7.085], [-9.291, 8.941, 7.085], [-10.324, 4.768, 7.085], [-11.356, 0.596, 7.085], [-12.388, -3.576, 7.085], [-8.259, -2.384, 7.085], [-9.291, -6.556, 7.085], [-4.13, 14.305, 7.085], [-5.162, 10.133, 7.085], [-6.194, 5.96, 7.085], [-3.097, 2.98, 7.085], [-4.13, -1.192, 7.085]]}}], "notes_on_the_results": {"notes": ["in the first cell, the atoms of the sheet's lowest plane lie from 1.41 to 2.61 Å over the contact's top plane, and the barriers are means over places that differ by up to 0.84 eV", "in the second cell, the atoms of the sheet's lowest plane lie from 0.73 to 2.79 Å over the contact's top plane, and the barriers are means over places that differ by up to 0.59 eV", "in the slab's own method the sheet's conduction edge lies at −0.09 eV from the Fermi level, so with 0.1 eV of smearing electrons enter that band and hold the Fermi level there; the electron barrier uses HSE06's edge with its spin–orbit shift, which lies at −0.51 eV from that one", "a negative electron barrier means that there is none, and its size is overstated, by up to 0.51 eV, since in the slab's own method, which has no spin–orbit coupling, that band begins to fill so much later", "a bond in the sheet has changed by over 10%, so the barriers only say where the free sheet's edges would lie"]}, "run_times": ["starting structure from the learned potential PET-MAD, 2 runs (173 to 185 atoms): 196 to 197 s each on 16 vCPUs (AMD EPYC).", "r²SCAN+rVV10 relaxation in our DFT code, 5 runs (173 to 185 atoms): 5,498 to 6,622 s each on 60 vCPUs (AMD EPYC, Intel Xeon).", "r²SCAN+rVV10 single point in our DFT code, 2 runs (173 to 185 atoms): 376 to 428 s each on 60 vCPUs (AMD EPYC).", "r²SCAN+rVV10 single points on the whole and its two parts in our DFT code, 2 runs (173 to 185 atoms): 619 to 659 s each on 60 vCPUs (AMD EPYC).", "HSE06 run on the free sheet of Bi₂Se₃ for its spin–orbit shifts, without the coupling, started from r²SCAN, in our DFT code (5 atoms): 58 s on 16 vCPUs (Intel Xeon).", "HSE06 run on the free sheet of Bi₂Se₃ for its spin–orbit shifts, with the coupling, started from r²SCAN, in our DFT code (5 atoms): 725 s on 16 vCPUs (Intel Xeon)."]}